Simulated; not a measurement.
{"formula": "SrCaCuO3", "space_group": "Imm2", "property": "electric field gradients and quadrupole couplings", "method": {"name": "r²SCAN+U (U = 3 eV on Cu)", "program": "dft", "known_error": "In our tests on 74 crystals, none a known magnet or with a U, 83 quadrupole couplings lay typically 10% from the measured ones, but small ones can be far off, and in four salts with nearly degenerate d orbitals Fe's Mössbauer splittings were mostly 1.6 to 3 times too large."}, "notes": ["The gradients are for atoms at rest. Vzz is the tensor's principal value of largest size. A coupling is the size of eQVzz/h, for the isotope's tabulated quadrupole moment Q (Stone, IAEA, INDC(NDS)-0833, 2021). A site's number counts its element's sites in the structure's order.", "The gradients are those of the magnetic state, whose order, uneven filling of the orbitals or slight distortion can give a site a gradient or an asymmetry that the structure's symmetry forbids. Where it makes a site's atoms differ, the largest is given. An NQR line leaves out the hyperfine field of that order, which would split it.", "The remaining notes are on the crystal's structure and ground state.", "In our tests on ten oxides and oxychlorides of divalent Cu, the gap in r²SCAN with a U missed measured ones by 0.4 eV on average, and was from 1.0 too narrow to 0.4 too wide.", "r²SCAN+U can choose the wrong magnetic order, or give one to a crystal that really has none."], "caution": "The crystal's structure or ground state is in some doubt; see the notes after the results.", "structure": {"cell": {"a": 3.377, "b": 3.858, "c": 12.429}, "sites": [["Sr", "2a", 0, 0, 0], ["Ca", "2a", 0, 0, 0.2969], ["Cu", "2a", 0, 0, 0.6496], ["O", "2a", 0, 0, 0.4889], ["O", "2a", 0, 0, 0.805], ["O", "2b", 0, 0.5, 0.6554]], "relaxed_in": "r²SCAN+U (U = 3 eV on Cu)", "starting_structure": "a calculated one from the Materials Project"}, "values": {"sites": {"Sr": {"Vzz_1e21_V_per_m2": -0.64, "asymmetry": 0.38, "isotope": "87Sr", "quadrupole_coupling_size_MHz": 4.71, "highest_NQR_line_MHz": 0.775}, "Ca": {"Vzz_1e21_V_per_m2": 1.13, "asymmetry": 0.34, "isotope": "43Ca", "quadrupole_coupling_size_MHz": 1.11, "highest_NQR_line_MHz": 0.235}, "Cu": {"Vzz_1e21_V_per_m2": 0.71, "asymmetry": 0.51, "Vzz_axis": "along b (towards a neighbouring O)", "isotope": "63Cu", "quadrupole_coupling_size_MHz": 3.8, "highest_NQR_line_MHz": 1.98}, "O1": {"Vzz_1e21_V_per_m2": 7.11, "asymmetry": 0.23, "isotope": "17O", "quadrupole_coupling_size_MHz": 4.4, "highest_NQR_line_MHz": 1.31}, "O2": {"Vzz_1e21_V_per_m2": 5.22, "asymmetry": 0.44, "isotope": "17O", "quadrupole_coupling_size_MHz": 3.23, "highest_NQR_line_MHz": 0.935}, "O3": {"Vzz_1e21_V_per_m2": 11.0, "asymmetry": 0.54, "isotope": "17O", "quadrupole_coupling_size_MHz": 6.82, "highest_NQR_line_MHz": 1.95}}}, "ground_state": {"method": "r²SCAN+U", "program": "dft", "energy_above_hull_meV_per_atom": 21, "magnetic_order": "antiferromagnetic"}, "notes_on_the_results": {"notes": ["By Löwdin's projections, Cu's d orbitals hold 9.36 electrons, and dxy + dx²−y² − (dxz + dyz)/2 − dz² is +0.23, with z along the axis of Vzz. These counts move charge from anions to cations, so they compare only between sites with like neighbours, and to about 0.03 electron. A positive imbalance makes Vzz more positive, but uneven p orbitals, which aren't counted, often outweigh it.", "The remaining notes are on the crystal's structure and ground state.", "The electrons with a U may settle in several states, and this is the lowest that a search found in this cell."]}, "run_times": {"this_property": ["r²SCAN+U single point with electric field gradients (12 atoms, 256 k-points, spin-polarised): 22 s on 16 vCPUs (AMD EPYC).", "r²SCAN+U single point (12 atoms, 256 k-points, spin-polarised): 26 s on 16 vCPUs (AMD EPYC).", "Together these used 13 vCPU-minutes."]}}